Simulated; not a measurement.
{"material": "amorphous SiO₂/largely crystalline HfO₂ with an oxide layer of 50% Ca and 50% Dy", "family": "dipole layers between amorphous silica and largely crystalline hafnia", "design": {"dopant": "Ca", "codopant": "Dy", "share": 50}, "added_cations_1e14_per_cm2": {"Ca": 3.63, "Dy": 3.63}, "method": "Learned potentials made this structure. NEP89 quenched the two films, and PET-MAD relaxed them, and then, with every mass set to 25 u, melted the middle of the stack at 5000 K, held it at 3200 K for 4.5 ps, cooled it to 1400 K in 9 ps and then to 100 K, and relaxed it. r²SCAN in our DFT code at 500 eV (PAW, Γ point, dipole correction) then relaxed it for up to 12 steps, towards 0.12 eV/Å. Atoms tagged 0 stayed where the potentials put them, and those tagged 2 moved as one body. The undoped stacks' and crystalline oxides' values were calculated beforehand in our DFT code, with the same PAW files. A threshold shift is the vacuum step of a blank, which is the same stack with a layer of HfO₂, less this stack's. The learned potential is poor for open 4f shells, so it melted Y in place of Dy, and only the DFT relaxation tells the two apart. There Dy is trivalent, with its 4f electrons held in the core, so their levels are left out of the gap.", "check_against_measurements": "This method missed its check: for six elements, differences between mean shifts were 0.32 V off, where 0.25 was allowed and predicting no change gives 0.44. That supports a large change's direction, and not its size. The other quantities are unchecked. No measured shift was compared for Ca. Measured with Dy alone, in other stacks: about −0.25 V from a 1 nm cap, of which an unknown share reached the interface (Van Elshocht et al., Journal of Vacuum Science and Technology B 27, 209, 2009).", "limits": "There is no silicon channel, gate metal or fixed charge, and the layer was put at the interface by hand. The potentials have no explicit long-range electrostatics. PET-MAD's energies favour large dipoles more than r²SCAN's do, so it probably exaggerates differences between layers. The slab's free faces can set its gap. The melt's height is fixed by an assumed volume for each oxide, which the added thickness mostly repeats.", "note": "This is one small glass. Its step scatters from glass to glass by 0.6 to 1.2 V, depending on the layer, so only the mean of many is a prediction. A state's shares are as our DFT code divides it among the atoms, and another division would give other shares.", "caution": "Some of these results are doubtful; see the notes after them.", "zero_of_the_shifts": "The blank only adds HfO₂ to HfO₂, which should shift nothing, yet its vacuum step lies 0.26 ± 0.05 V from that of the stack with no layer, for an unknown cause. So the zero of these shifts is unsure by about that much, and those from the blank were mostly more negative than the measured ones.", "threshold_shift_of_all_cells_V": {"mean": -0.68, "standard_error": 0.082, "cells": 128, "mean_from_the_stack_with_no_layer": -0.415}, "r2SCAN": {"vacuum_step_hafnia_less_silica_eV": -1.547, "slab_gap_eV": 3.635, "highest_filled_state_shares": {"O": 0.95, "Si": 0.04, "Hf": 0.0, "Dy": 0.0, "Ca": 0.02}, "lowest_empty_state_shares": {"O": 0.42, "Si": 0.0, "Hf": 0.58, "Dy": 0.0, "Ca": 0.0}, "threshold_shift_V": 0.579, "largest_force_left_eV_per_angstrom": 0.102, "dopants": {"Ca": {"effective_coordination_number": 4.41, "oxygen_bond_angstrom": 2.315, "share_of_its_oxygens_on_Si": 0.8, "share_of_its_oxygens_on_Hf": 0.27}, "Dy": {"effective_coordination_number": 5.48, "oxygen_bond_angstrom": 2.277, "share_of_its_oxygens_on_Si": 0.38, "share_of_its_oxygens_on_Hf": 0.71}}, "Si_O_Si_bridges": 40, "oxygens_on_one_Si": 16, "O_O_bonds": 0}, "structure_from_the_learned_potentials": {"cell_angstrom": [10.5, 10.5, 29.0], "elements": "O O O Si O O Si O O Si Si Si O O Si Si O Si O Si O Si Si Si O O Si O Si O O O Si Si O O Si O O Si O O Si O O O O O O O O O O Si O Si Si O O Si O O O O O O O O Si O O O O Hf Hf O O O O O O O O Hf Hf O O Hf O O O Hf O O O O Hf Hf O O O O Hf O Hf O O O Hf O Hf Hf O O O O O Hf Hf Hf O O O Hf Hf O O Hf O Hf O O O Hf O Hf O O O O Hf O Hf O Dy O O Dy Ca O Ca Ca Ca O Dy O O O O O O Dy", "tags": "011011110011110001000010000011011101011110111101000011001110011110001010212112212221211212111111112222111222212212111221122122111222221121122211111111111111111111", "positions_angstrom": [[9.99, 1.163, 5.413], [6.47, 1.042, 10.974], [2.81, 3.23, 14.88], [6.334, 0.602, 7.203], [1.134, 9.475, 11.643], [10.271, 4.398, 12.483], [7.385, 6.239, 11.573], [8.869, 8.79, 13.482], [8.33, 4.993, 7.905], [7.31, 4.896, 9.17], [10.482, 1.615, 9.274], [3.593, 7.707, 9.29], [8.127, 9.58, 10.914], [0.793, 2.73, 10.149], [10.016, 8.405, 7.794], [2.273, 7.023, 7.023], [2.165, 5.665, 6.125], [10.347, 5.604, 11.401], [5.89, 4.426, 8.489], [10.462, 2.546, 6.202], [2.137, 4.033, 8.194], [7.879, 7.685, 5.98], [9.226, 3.842, 15.572], [8.198, 4.75, 6.289], [9.816, 9.944, 7.293], [5.176, 10.099, 6.651], [4.969, 8.501, 6.873], [7.59, 0.715, 6.184], [5.678, 0.766, 12.441], [6.921, 6.265, 10.01], [8.616, 7.689, 7.417], [5.867, 2.158, 13.188], [8.798, 8.958, 15.12], [7.718, 9.031, 12.376], [2.608, 6.528, 8.548], [7.932, 3.932, 10.263], [9.007, 10.452, 5.968], [10.282, 8.854, 15.767], [2.665, 4.547, 10.699], [7.629, 0.373, 10.025], [0.914, 0.332, 9.361], [3.49, 7.952, 6.428], [2.837, 5.935, 11.528], [9.02, 6.506, 11.551], [8.972, 1.297, 9.864], [6.627, 10.028, 13.08], [8.546, 9.016, 5.216], [8.096, 7.724, 15.911], [6.987, 0.029, 8.568], [0.841, 7.789, 7.072], [8.214, 6.169, 5.446], [1.482, 3.083, 5.841], [3.796, 7.042, 10.793], [1.592, 2.544, 15.713], [6.249, 7.796, 6.135], [5.566, 3.624, 7.09], [1.466, 4.122, 9.647], [6.805, 7.676, 12.228], [10.446, 8.442, 9.369], [2.477, 4.132, 6.609], [10.492, 2.224, 7.785], [8.283, 2.868, 14.692], [5.943, 1.334, 16.962], [2.617, 8.966, 9.471], [3.429, 5.631, 12.999], [5.664, 2.043, 7.403], [4.088, 3.887, 6.462], [4.992, 8.235, 8.462], [1.125, 9.389, 10.066], [6.736, 4.058, 6.042], [0.271, 5.221, 9.873], [9.41, 3.754, 5.859], [3.57, 0.437, 21.77], [9.566, 1.071, 19.639], [2.158, 5.694, 22.255], [1.263, 1.009, 15.315], [5.082, 5.785, 20.408], [8.779, 2.195, 23.735], [8.781, 9.191, 23.736], [7.66, 2.169, 20.124], [1.043, 0.444, 21.97], [6.294, 3.945, 21.97], [0.721, 9.195, 23.782], [4.879, 3.924, 20.008], [10.075, 0.443, 23.362], [5.542, 4.368, 15.909], [0.492, 0.228, 18.552], [2.159, 9.194, 22.256], [4.654, 1.836, 19.458], [8.78, 5.695, 23.737], [8.157, 10.402, 15.386], [8.237, 4.048, 19.051], [10.086, 2.986, 19.349], [7.614, 9.28, 20.139], [1.463, 6.342, 15.509], [4.736, 9.62, 19.689], [4.686, 7.59, 19.734], [3.086, 0.429, 19.557], [8.822, 7.438, 21.778], [3.529, 9.191, 23.728], [8.823, 0.439, 21.779], [0.72, 2.195, 23.783], [10.098, 6.801, 16.764], [6.307, 7.45, 18.519], [2.993, 7.418, 16.222], [6.295, 0.446, 21.97], [3.569, 3.941, 21.772], [1.041, 3.944, 21.967], [4.822, 7.444, 23.357], [9.957, 7.763, 18.854], [7.41, 9.195, 22.263], [2.157, 2.195, 22.255], [2.153, 9.059, 20.129], [5.968, 2.194, 23.783], [8.382, 0.772, 18.078], [3.398, 7.152, 18.32], [3.038, 0.174, 17.598], [4.822, 0.443, 23.356], [10.075, 3.943, 23.361], [7.734, 1.542, 16.298], [1.896, 5.612, 20.199], [1.044, 7.443, 21.969], [6.296, 7.445, 21.972], [1.507, 3.908, 19.004], [4.822, 3.943, 23.356], [5.969, 5.693, 23.784], [8.459, 5.904, 17.881], [8.128, 7.417, 19.507], [7.787, 5.603, 20.248], [7.409, 2.195, 22.262], [3.527, 2.192, 23.726], [3.529, 5.695, 23.727], [0.722, 5.693, 23.782], [10.074, 7.443, 23.361], [0.682, 5.528, 17.996], [1.406, 7.342, 19.299], [3.571, 7.439, 21.77], [2.079, 2.171, 20.132], [1.387, 8.125, 17.409], [8.82, 3.942, 21.779], [7.41, 5.694, 22.264], [5.969, 9.196, 23.783], [1.319, 10.082, 16.815], [1.864, 2.768, 17.276], [1.401, 4.947, 13.915], [9.314, 5.422, 15.388], [4.842, 7.195, 15.487], [4.438, 2.944, 17.01], [5.104, 4.185, 13.731], [0.288, 3.411, 15.244], [4.867, 8.376, 13.508], [8.002, 3.158, 12.256], [2.092, 10.375, 13.33], [2.692, 9.058, 15.2], [6.355, 0.481, 19.17], [6.844, 5.121, 12.584], [8.725, 3.326, 17.054], [4.241, 0.028, 12.571], [3.514, 4.182, 18.613], [6.31, 3.93, 18.547], [1.27, 6.386, 11.934], [6.529, 6.208, 16.619]]}, "structure_after_r2SCAN": {"cell_angstrom": [10.5, 10.5, 29.0], "elements": "O O O Si O O Si O O Si Si Si O O Si Si O Si O Si O Si Si Si O O Si O Si O O O Si Si O O Si O O Si O O Si O O O O O O O O O O Si O Si Si O O Si O O O O O O O O Si O O O O Hf Hf O O O O O O O O Hf Hf O O Hf O O O Hf O O O O Hf Hf O O O O Hf O Hf O O O Hf O Hf Hf O O O O O Hf Hf Hf O O O Hf Hf O O Hf O Hf O O O Hf O Hf O O O O Hf O Hf O Dy O O Dy Ca O Ca Ca Ca O Dy O O O O O O Dy", "tags": "011011110011110001000010000011011101011110111101000011001110011110001010212112212221211212111111112222111222212212111221122122111222221121122211111111111111111111", "positions_angstrom": [[9.99, 1.163, 5.413], [6.587, 1.14, 10.946], [3.064, 3.421, 14.572], [6.334, 0.602, 7.203], [1.221, 9.469, 11.596], [10.371, 4.492, 12.405], [7.481, 6.291, 11.524], [9.075, 8.863, 13.293], [8.33, 4.993, 7.905], [7.31, 4.896, 9.17], [10.529, 1.643, 9.272], [3.598, 7.731, 9.241], [8.189, 9.609, 10.803], [0.841, 2.749, 10.158], [10.016, 8.405, 7.794], [2.273, 7.023, 7.023], [2.165, 5.665, 6.125], [10.426, 5.684, 11.321], [5.89, 4.426, 8.489], [10.462, 2.546, 6.202], [2.137, 4.033, 8.194], [7.879, 7.685, 5.98], [9.543, 4.027, 15.353], [8.198, 4.75, 6.289], [9.816, 9.944, 7.293], [5.176, 10.099, 6.651], [4.969, 8.501, 6.873], [7.59, 0.715, 6.184], [5.84, 0.848, 12.413], [6.942, 6.276, 9.987], [8.616, 7.689, 7.417], [6.066, 2.206, 13.216], [9.157, 9.125, 14.91], [7.848, 9.079, 12.281], [2.608, 6.528, 8.548], [7.971, 3.943, 10.234], [9.007, 10.452, 5.968], [10.68, 9.044, 15.472], [2.721, 4.588, 10.687], [7.685, 0.424, 9.978], [0.945, 0.353, 9.345], [3.49, 7.952, 6.428], [2.922, 6.012, 11.451], [9.103, 6.582, 11.437], [9.019, 1.348, 9.836], [6.78, 10.081, 13.01], [8.546, 9.016, 5.216], [8.494, 7.912, 15.766], [6.987, 0.029, 8.568], [0.841, 7.789, 7.072], [8.214, 6.169, 5.446], [1.482, 3.083, 5.841], [3.88, 7.111, 10.729], [1.942, 2.705, 15.484], [6.249, 7.796, 6.135], [5.566, 3.624, 7.09], [1.51, 4.141, 9.652], [6.925, 7.731, 12.173], [10.46, 8.457, 9.361], [2.477, 4.132, 6.609], [10.492, 2.224, 7.785], [8.597, 3.049, 14.492], [6.346, 1.458, 16.77], [2.622, 8.988, 9.383], [3.542, 5.78, 12.915], [5.664, 2.043, 7.403], [4.088, 3.887, 6.462], [4.992, 8.235, 8.462], [1.154, 9.402, 10.025], [6.736, 4.058, 6.042], [0.327, 5.251, 9.808], [9.41, 3.754, 5.859], [3.994, 0.672, 21.489], [10.001, 1.301, 19.373], [2.582, 5.929, 21.974], [1.626, 1.167, 15.096], [5.494, 6.034, 20.164], [9.202, 2.43, 23.454], [9.204, 9.426, 23.455], [8.084, 2.388, 19.852], [1.466, 0.679, 21.689], [6.718, 4.18, 21.689], [1.145, 9.43, 23.501], [5.284, 4.186, 19.737], [10.498, 0.678, 23.081], [5.835, 4.478, 15.729], [0.935, 0.451, 18.306], [2.583, 9.428, 21.974], [5.053, 2.078, 19.141], [9.203, 5.93, 23.456], [8.564, 10.596, 15.133], [8.656, 4.283, 18.804], [10.5, 3.209, 19.059], [8.002, 9.494, 19.863], [1.786, 6.53, 15.334], [5.142, 9.85, 19.423], [5.082, 7.828, 19.456], [3.496, 0.655, 19.274], [9.246, 7.673, 21.496], [3.952, 9.426, 23.447], [9.246, 0.674, 21.498], [1.144, 2.43, 23.502], [10.478, 7.016, 16.52], [6.673, 7.638, 18.232], [3.353, 7.547, 16.023], [6.718, 0.681, 21.688], [3.993, 4.176, 21.491], [1.465, 4.179, 21.686], [5.246, 7.679, 23.076], [10.342, 7.984, 18.61], [7.834, 9.43, 21.982], [2.581, 2.43, 21.973], [2.56, 9.292, 19.856], [6.392, 2.429, 23.502], [8.825, 0.976, 17.819], [3.763, 7.358, 18.093], [3.457, 0.423, 17.311], [5.245, 0.678, 23.074], [10.498, 4.178, 23.08], [8.102, 1.711, 16.069], [2.308, 5.835, 19.939], [1.468, 7.678, 21.688], [6.719, 7.68, 21.69], [1.915, 4.143, 18.739], [5.246, 4.178, 23.075], [6.393, 5.928, 23.503], [8.852, 6.106, 17.626], [8.5, 7.636, 19.208], [8.19, 5.843, 19.981], [7.833, 2.43, 21.98], [3.951, 2.427, 23.444], [3.953, 5.93, 23.446], [1.146, 5.928, 23.5], [10.498, 7.678, 23.08], [1.05, 5.731, 17.775], [1.777, 7.569, 19.078], [3.995, 7.674, 21.489], [2.487, 2.397, 19.86], [1.763, 8.327, 17.182], [9.243, 4.177, 21.498], [7.833, 5.93, 21.982], [6.392, 9.431, 23.502], [1.74, 10.253, 16.578], [2.294, 2.966, 17.027], [1.532, 5.106, 13.789], [9.738, 5.596, 15.125], [5.181, 7.292, 15.285], [4.788, 3.016, 16.844], [5.203, 4.266, 13.609], [0.581, 3.505, 15.102], [4.98, 8.474, 13.334], [8.144, 3.198, 12.208], [2.273, 10.47, 13.155], [3.074, 9.186, 14.989], [6.78, 0.708, 18.932], [6.993, 5.177, 12.557], [9.036, 3.544, 16.831], [4.4, 0.129, 12.46], [3.92, 4.414, 18.353], [6.725, 4.178, 18.311], [1.355, 6.478, 11.818], [6.878, 6.321, 16.376]]}, "notes_on_the_results": {"known_limit": "Where our DFT code holds a lanthanide's 4f shell in the core, it uses pslibrary's PAW files with an added f projector. That projector was set by agreement with VASP, so a repeat in VASP isn't wholly independent. "}, "run_times": ["melt and quench of 2 cells with the learned potential PET-MAD, 64 runs (162 atoms): 2,986 to 5,353 s each on 4 vCPUs (AMD EPYC, Intel Xeon).", "r²SCAN relaxation in our DFT code, 128 runs (162 atoms): 137 to 1,012 s each on 16 vCPUs (AMD EPYC, Intel Xeon).", "HSE06 single point in our DFT code, 4 runs (162 atoms): 480 to 729 s each on 16 vCPUs (AMD EPYC)."]}